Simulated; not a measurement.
{"formula": "CsEuTe3O8", "space_group": "P-1", "property": "Mössbauer parameters", "of": {"nucleus": "151Eu"}, "method": {"name": "r²SCAN", "program": "dft", "known_error": "In our tests its isomer shifts missed 26 measured ones by 1.3 mm/s on average, of a range of 14."}, "notes": ["The parameters are for atoms at rest. Velocities are for the γ ray of 21.54 keV. The coupling is eQVzz, for the ground level's tabulated quadrupole moment Q of +903 mb (Stone, IAEA, INDC(NDS)-0833, 2021). A site's number counts its element's sites in the structure's order.", "The isomer shift is against EuF₃, from the density at the nucleus by a straight line that is fitted to the measured shifts of 26 sites. It spreads the shifts of Eu(II) about half as widely again as they are measured. For Eu(III) it has held only in oxides and a fluoride. Beside Cl and Br, r²SCAN left that ion partly divalent, and its shift 4 mm/s too low. We haven't compared this nucleus's calculated couplings with measured ones.", "Spin–orbit coupling is left out, which can move the gradients at and beside Eu and Te. In our tests it moved some heavy elements' by next to nothing, and Bi's in Bi₂Se₃ by over half.", "The gradients are those of the magnetic state, whose order, uneven filling of the orbitals or slight distortion can give a site a gradient or an asymmetry that the structure's symmetry forbids.", "The line was fitted to shifts from −13.6 to +0.8 mm/s, so one outside that range may be further off.", "The remaining notes are on the crystal's structure and ground state.", "r²SCAN puts Eu's filled 4f levels too high, which narrows the gap of a compound of divalent Eu or closes it, and its volume can be 5% too small. It also binds trivalent Eu too weakly, by about 0.6 eV for each Eu atom beyond its usual error, in our test against measurement.", "Beside the open 4f shell of trivalent Ce, Eu or Yb, the gap in r²SCAN usually opens at the 4f levels, and was 4 to 8 times too narrow in our tests on five oxides.", "r²SCAN can choose the wrong magnetic order, or give one to a crystal that really has none."], "caution": "The crystal's structure or ground state is in some doubt; see the notes after the results.", "structure": {"cell": {"a": 7.397, "b": 7.431, "c": 10.662, "alpha": 69.71, "beta": 70.32, "gamma": 61.19}, "sites": [["Cs", "2i", 0.1431, 0.1407, 0.5722], ["Eu", "1a", 0, 0, 0], ["Eu", "1h", 0.5, 0.5, 0.5], ["Te", "2i", 0.0836, 0.5449, 0.8233], ["Te", "2i", 0.4259, 0.9622, 0.1813], ["Te", "2i", 0.4443, 0.4301, 0.1789], ["O", "2i", 0.0502, 0.2981, 0.8539], ["O", "2i", 0.1643, 0.6007, 0.6342], ["O", "2i", 0.1921, 0.9608, 0.1506], ["O", "2i", 0.273, 0.2518, 0.2156], ["O", "2i", 0.301, 0.8043, 0.8541], ["O", "2i", 0.3782, 0.3942, 0.8511], ["O", "2i", 0.4012, 0.8406, 0.3665], ["O", "2i", 0.4018, 0.39, 0.3662]], "relaxed_in": "r²SCAN", "starting_structure": "a guess, made by putting other elements into another crystal's structure, and relaxing or resizing it with learned potentials"}, "values": {"sites": {"Eu1": {"isomer_shift_mm_per_s": 0.6, "quadrupole_coupling_mm_per_s": null}, "Eu2": {"isomer_shift_mm_per_s": 1.7, "quadrupole_coupling_mm_per_s": null}}, "mean_isomer_shift_mm_per_s": 1.2}, "ground_state": {"method": "r²SCAN", "program": "dft", "energy_above_hull_meV_per_atom": 0, "magnetic_order": "ferromagnetic", "kind_of_order_is_decided_in_this_method": false}, "notes_on_the_results": {"notes": ["At Eu1 the calculation gives a quadrupole coupling eQVzz of +2.63 mm/s, from Vzz = +2.10 at 69° to its shortest bond (to O) and η = 0.97, with Vzz in 10²¹ V/m².", "At Eu2 the calculation gives a quadrupole coupling eQVzz of +7.00 mm/s, from Vzz = +5.57 at 23° to its shortest bond (to O) and η = 0.15, with Vzz in 10²¹ V/m².", "No quadrupole coupling is given as a value, since the f shell isn't half full, and this calculation can't be relied on for which of its orbitals are filled.", "No hyperfine field is given, since in our tests at Eu and Gd its contact part was 3 to 8 times the whole measured field.", "The remaining notes are on the crystal's structure and ground state.", "The crystal's relaxation began in space group R-3 with 26 atoms in the primitive cell, and didn't keep that symmetry.", "Its Eu has a moment of about 6 μB, which marks it as trivalent, or nearly so. The real trivalent ion has no moment in its ground state, since its orbital moment, which is left out here, cancels its spin. r²SCAN also puts its one empty majority-spin 4f level at or just above the Fermi level, which closes any real gap or makes it far too narrow.", "The magnetic order is undecided, since the lowest states are too close to rank with confidence."]}, "run_times": {"this_property": ["r²SCAN single point with electric field gradients (26 atoms, 100 k-points, spin-polarised): 9.7 min on 32 vCPUs (Intel Xeon)."]}}